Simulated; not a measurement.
{"formula": "CoMn2S4", "space_group": "C2/m", "property": "lattice thermal conductivity", "of": {"temperature_K": 600}, "method": {"name": "the phonons' Boltzmann equation with three-phonon, four-phonon and isotope scattering but none by electrons or spins, and wave-like tunnelling between branches, on forces from r²SCAN", "program": "The DFT code, phono3py 4.13 and FourPhonon 1.3, with our own scripts for the force constants", "known_error": "In our tests near 300 K, some in PBEsol, crystals that were too anharmonic for this method or had imaginary modes came out at 0.3 to 4 times the measured value."}, "notes": ["The crystal is taken as perfectly ordered, and any mixing of its elements on one kind of site, as in a solid solution, would usually lower the conductivity, and greatly if their masses differ widely.", "An element's sites are numbered in the order in which the structure lists them.", "The supercells' electrons are smeared by 0.2 eV, which weakens any anomaly that comes from the Fermi surface.", "Wavevectors q are in the reciprocal axes of the conventional cell.", "The remaining notes are on the crystal's structure and ground state.", "Without a U, r²SCAN can turn an insulating sulfide or selenide with moments into a metal, as r²SCAN did GaV₄S₈ in our tests, though most such metals had no gap in HSE06 either.", "r²SCAN can give a metal moments that are too large, or that the real one lacks, and can choose the wrong order."], "caution": "Some of these results are doubtful; see the notes after them.", "values": {"conductivity_W_per_m_K": null}, "structure": {"cell": {"a": 12.476, "b": 3.492, "c": 5.97, "beta": 117.71}, "sites": [["Co", "2a", 0, 0, 0], ["Mn", "4i", 0.2637, 0, 0.2789], ["S", "4i", 0.1191, 0, 0.4411], ["S", "4i", 0.3689, 0, 0.0264]], "relaxed_in": "r²SCAN", "starting_structure": "a calculated one from the Alexandria database"}, "ground_state": {"method": "r²SCAN", "program": "dft", "energy_above_hull_meV_per_atom": 89, "magnetic_order": "ferrimagnetic"}, "notes_on_the_results": {"notes": ["The conductivity isn't settled, since at 600 K the calculated widths of its phonons are on average 14.4% of their frequencies, and we trust this perturbation theory only up to 8%. The fitted force constants give no imaginary phonon.", "The solution itself came to 0.94 W/(m K), as a mean over directions. That and the figures below may be far off, and count as no values. In our tests, crystals that were too anharmonic mostly came out at 0.4 to 0.9 times their measured conductivities, but CuI at 4 times. The force constants were fitted to the forces in 206 randomly displaced supercells, without the long-range forces of Born charges, which need a gap.", "By direction, the solution came to 0.82 W/(m K) along a, 1.04 along b and 0.94 along c, and its principal values are 0.82, 0.97 and 1.04. The lowest lies 1° from a.", "The forces are those of the ferrimagnetic state that was calculated, at 0 K. Heat that the spins carry is left out, and so is their scattering of phonons. That scattering would lower the lattice's part, above all where the spins are disordered. In r²SCAN the crystal has no gap, or one of under 0.1 eV. Heat that electrons carry, which is most of a good metal's, is left out, and so is their scattering of phonons. In our test, InAs, InSb and black phosphorus, whose calculated gaps are under 0.1 eV, came within 13% of their measured conductivities. Cu, TiC and θ-TaN came within 15% of the lattice's part in published calculations that have that scattering, but W was 4 times as high. Al was about 2 to 3.5 times as high as published even without it. TiN, HfN, TaC and NbC, which were checked for their high values, were 4 to 9 times as high as published lattice parts.", "The heat capacity is 2.46 MJ/(m³ K). In displacements as large as classical thermal motion's, the cubic forces are 29% of the harmonic ones. The strongest bonds set that figure, which says little of a loosely held atom. Over all the modes, most of which carry little heat, the phonons' widths are on average 14.4% of their frequencies. Four-phonon collisions make 19% of the scattering of those that carry the heat.", "Half of the heat is carried by phonons below 62 cm⁻¹, and nine tenths below 218, in a spectrum that reaches 338. Half is carried by free paths of over 2.3 nm, in modes that hold 1.4% of the heat capacity. Half is carried by phonons that are faster than 2.6 km/s, and half by those that live longer than 0.83 ps. These medians follow whichever modes still carry the heat, so more scattering can raise them.", "By frequency, in steps of 50 cm⁻¹ from zero, the shares of the heat are 39, 29, 13, 7, 7 and 4%, with 2% above 300. By branch, counted from the lowest at each wavevector, the first 6 carry 17, 25, 25, 4, 3 and 2%, and the other 15 together 23%.", "These are the 8 modes with the largest shares of the heat on this mesh of 1,530 wavevectors, each with its number of equivalent wavevectors, its frequency, speed and lifetime, and their joint share: branch 3 at q = (1/5, 0, 0), ×2, 30 cm⁻¹, 4.9 km/s, 13 ps, 5.0%; branch 3 at q = (0, 1/17, 0), ×2, 29 cm⁻¹, 5.1 km/s, 6.2 ps, 2.4%; branch 2 at q = (1/5, 1/17, 0), ×4, 24 cm⁻¹, 2.9 km/s, 9.2 ps, 2.0%; branch 3 at q = (1/5, 0, −1/9), ×2, 33 cm⁻¹, 4.8 km/s, 4.7 ps, 1.8%; branch 2 at q = (0, 0, 1/9), ×2, 23 cm⁻¹, 3.1 km/s, 10 ps, 1.7%; branch 3 at q = (0, 0, 1/9), ×2, 36 cm⁻¹, 5.0 km/s, 3.6 ps, 1.5%; branch 3 at q = (1/5, 1/17, 0), ×4, 40 cm⁻¹, 4.7 km/s, 2.3 ps, 1.3%; branch 2 at q = (1/5, 1/17, −1/9), ×4, 26 cm⁻¹, 2.9 km/s, 4.5 ps, 1.1%. The modes nearest Γ also stand for the longer waves that the mesh misses, so their shares, and those of the lowest frequencies, depend on the mesh. The four-phonon rates are sampled at random, so the lifetime and share of a mode that is scattered mostly that way can be far off.", "It would be 15% higher without four-phonon scattering, the same with one isotope of each element, and the same by relaxation times, which treat every collision as resisting the flow. Tunnelling between modes gives 42% of it, or 0.40 W/(m K), which is left out of the shares of the heat above. Our own correction for the longest sound waves, which phono3py's mesh samples poorly, gives 6% of the conductivity. In grains of 100 nm, whose walls scatter every phonon, it is 0.90 W/(m K), or 96% as much. That includes 0.40 W/(m K) of tunnelling, which was calculated again with the walls' scattering added to the modes' widths. Of the heat in those grains, tunnelling aside, half is carried below 67 cm⁻¹ and nine tenths below 225, and the lowest three branches carry 65%. With tunnelling, the conductivity within such a grain is 0.77 W/(m K) along a, 1.00 along b and 0.91 along c. Tunnelling isn't calculated again for the mean values without four-phonon scattering and with one isotope of each element, but is held at 0.40 W/(m K).", "By the fitted force constants, the lowest optical mode at Γ is 92 cm⁻¹, with 77% of its kinetic energy on Co, 12% on S and 11% on Mn; and the lowest mode of the waves that double the cell, at q = (1, 0, 1/2), is 62 cm⁻¹, with 35% of its kinetic energy on Mn, 34% on Co and 31% on S (22% on S1). A mode can be low because its atoms are heavy, so these shares needn't show which atom is held most loosely.", "At 600 K its phonons are strongly damped. Heat then also shifts their frequencies, which is left out, and can change the value by a third or more.", "A separate calculation of its harmonic spectrum, by frozen waves, found no imaginary mode at its own wavevectors.", "The remaining notes are on the crystal's structure and ground state.", "Another structure of this formula, one from Alexandria in space group Fd-3m, lies 85 meV per atom below the crystal."]}, "run_times": {"this_property": ["Drawing of randomly displaced supercells: 2 s on 4 vCPUs (AMD EPYC).", "r²SCAN single point, 210 runs (spin-polarised): from 13 s (21 atoms, 48 k-points) to 4.0 min (35 atoms, 72 k-points) on 16 vCPUs, summing to 3.4 h.", "phono3py and FourPhonon, phonon Boltzmann transport with three-phonon scattering and randomly sampled four-phonon processes, after a fit of force constants to given forces (7 atoms, 1,530 three-phonon q-points): 6.5 min on 16 vCPUs (AMD EPYC).", "Together these used 56 vCPU-hours."]}}